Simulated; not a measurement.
{"formula": "Ba3SrCa4", "space_group": "Pmn2_1", "property": "magnetic ground state among collinear orders", "method": {"name": "r²SCAN", "program": "dft", "known_error": "On metals with no moment on V to Ni or in an f shell in our tests, it told rightly whether a magnet has a net moment or is an antiferromagnet in 4 of 7, gave moments to 7 of 18 that have no magnetic order, and made weak magnets' moments several times too large. Its competing phases and elements may have used any of our builds. Put on one zero, their energies agreed within 0.13 meV per atom in nine of ten, but about one magnetic run in fifty ended in another state."}, "notes": ["The moments are spins alone, and a site's is that within a sphere whose radius is about 0.4 of its atom's shortest bond.", "A label such as Ca3 counts that element's sites, in the structure's order.", "The polarisation is averaged over about 0.1 eV."], "caution": "Some of these results are doubtful; see the notes after them.", "values": {"magnetic_order": "ferromagnetic", "kind_of_order_is_decided_in_this_method": false, "net_moment_μB_per_formula_unit": 0.05, "magnetisation_T": 0.001, "site_moments_μB": {"Sr": -0.04, "Ca3": -0.06}, "spin_polarisation_at_fermi_level_percent": 45, "list_of_orders": [{"order": "parallel spins", "energy_meV_per_magnetic_atom": 0}, {"order": "parallel spins (0.2 μB on Ba)", "energy_meV_per_magnetic_atom": 48}, {"order": "parallel spins with another filling of the orbitals", "energy_meV_per_magnetic_atom": 49}, {"order": "no moments", "energy_meV_per_magnetic_atom": 130}]}, "structure": {"cell": {"a": 13.59, "b": 8.51, "c": 7.286}, "sites": [["Ba", "2a", 0, 0.131, 0], ["Ba", "4b", 0.2445, 0.1334, 0.3522], ["Sr", "2a", 0, 0.6188, 0.0194], ["Ca", "2a", 0, 0.3882, 0.5243], ["Ca", "2a", 0, 0.8623, 0.505], ["Ca", "4b", 0.244, 0.6179, 0.3496]], "relaxed_in": "r²SCAN", "starting_structure": "a calculated one from the Alexandria database"}, "ground_state": {"method": "r²SCAN", "program": "dft", "energy_above_hull_meV_per_atom": 0}, "notes_on_the_results": {"notes": ["A rougher run with slight opposed spins ended close enough in energy to parallel spins that those may not be the lowest, so the kind of order isn't decided.", "By their coarse meshes of k-points, the list's energies can be several meV off.", "DFT often gives a metal weak moments that the real one lacks, so this one's may not be real.", "This is the lowest state found from nine collinear starts. The list's distances and energies, per magnetic atom, are from rougher runs with fewer k-points, on the structure relaxed from parallel spins. With the two compared states relaxed and with the full k-points, the best other state lies 124 meV per magnetic atom higher. One rougher run, whose opposed spins are slight within the atomic spheres, ended 50 meV per magnetic atom above parallel spins, and isn't counted among the other states. So parallel spins may lead by less or not at all. The atoms that count as magnetic here are all of the Sr and half of the Ca.", "The minority spin has a gap of 0.12 eV, with the Fermi level within 0.05 eV of its lower edge."]}}